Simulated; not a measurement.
{"fragment": "AlH3(N(CH3)3)", "formula": "AlC3H12N", "covered_by": "Ru*, 24 in the cell, or 22.3 a nm²", "face": "RuAl(100)", "about": "Part of a network of reactions for the thermal atomic layer deposition of RuAl on itself. The slab was cut from the crystal at rev-vdW-DF2's lattice (a = 2.993 Å), and is 8.8 Å thick, with its lowest 57% of atoms held and Al outermost. In rev-vdW-DF2 it had the lowest surface energy of 8 endings of 5 low-index faces that aren't polar, each in its smallest cell, at chemical potentials midway between those of the film's equilibria with its two neighbouring solids. In rev-vdW-DF2's tests of this slab with Cl, CO and an adatom, a finer k-mesh than the energies' moved an energy of adsorption by up to 0.02 eV (0.9%), a wider cell (where the site was the same) by 0.02 eV (0.9%), and more held layers by 0.02 eV (1.2%), where the percentages are of those energies' mean size.", "method": "Plane-wave PAW DFT in our DFT code. rev-vdW-DF2 made the structures and vibrations, from starts that learned potentials proposed, and r²SCAN+rVV10, optB88-vdW and RPBE are single points on those structures. optB88-vdW is close kin to rev-vdW-DF2, so their agreement shows little. RPBE has no dispersion, so it binds large fragments too weakly, to the slab and to each other. A star marks what is adsorbed. Energies are electronic, with no zero-point energy unless they say so. PET-MAD ran with D3 dispersion. The slab is Al48Ru36, with its lowest 48 atoms held, in a cell of 1.07 nm² by 30 Å, with a dipole correction. Its k-mesh is 2×2 shifted for structures and 3×3 for energies, which are extrapolated from a Gaussian smearing of 0.2 eV. Each energy had a search for lower electronic states. rev-vdW-DF2's also tested for a magnet, and the other methods have spin only where it found one. In a bond or a structure the slab's atoms are marked (s) and the layer's (l), and z is from the slab's highest atom under the layer alone. Atoms count as bonded within 1.22 times the sum of their covalent radii plus 0.1 Å, and hollows of different stacking aren't told apart. Wavenumbers are with the slab held still, so by the reduced mass the stretch of a bond to one of its atoms is too low, by up to about half where that atom is much the lighter. The layer is held still too, so the stretch of a heavy atom's bond to one of its light atoms can be several times too low. The layer serves as the surface. Its atoms stay near their places in the lowest arrangement found in which all touch the slab, and none of the slab's moves by over about 1.8 Å. Each energy is taken against that layer alone. Whatever the equation names is added to the whole layer. Whether such a layer would form, or last at a process's temperature, isn't tested here.", "the_layer_alone_in_rev-vdW-DF2": {"copies_by_their_bonds": {"Ru to 4 Al and 1 Ru": 12, "Ru to 1 Al": 12}, "contacts_of_bonding_length_between_copies": {"Ru–Ru": 96}}, "known_errors": ["Against 9 binding energies of H, O and small molecules on Ru, Rh and Ir, derived from measurements, the mean absolute error was 0.33 eV (29% of the mean size) in rev-vdW-DF2, 0.49 (43%) in r²SCAN+rVV10, 0.33 (29%) in optB88-vdW and 0.29 (25%) in RPBE. In rev-vdW-DF2, all of them were too strong. RPBE's error is mostly that of NH₃ and two alkanes, which it binds too weakly or not at all. In rev-vdW-DF2, 7 differences between them of over 0.2 eV (0.61 on average) were 25% off, and 100% had the right sign. So rev-vdW-DF2 missed our pass mark (0.2 eV and 25%, with differences under 50% off and 85% right in sign). Trends between faces are barely tested. No measured case had a halogen, a precursor or a large ligand, or was on Mo or a compound.", "In all 26 whole reactions that were checked against tabulated enthalpies (of metal halides, carbonyls and RuO₄), all four methods put the way from the gaseous precursor to the film too far uphill, by a mean 1.6 to 1.9 eV a molecule (47% to 57% of the mean size). Their spread doesn't show this error, and how it's shared among the steps is unknown.", "That check is of clean faces. Among spectators only two values were checked, water's binding among O on Ru and CO's barrier to burning among O on Rh (with 0.44 of a layer, against the measured 0.5), and the mean absolute error was 0.18 eV (20% of the mean size) in rev-vdW-DF2, 0.33 (37%) in r²SCAN+rVV10, 0.18 (21%) in optB88-vdW and 0.27 (30%) in RPBE. These are too few for a pass.", "A lower arrangement may exist. A fragment that is no step's reactant has seldom had such a start.", "Of 161 random states and tops on covered faces, a search twice as long from another seed found one lower by over 0.1 eV for 29 (18%), by 1.12 eV at most, and only a higher one for 25. It found one for 1 of the 2 that had none.", "In 14 random cases with no spin in the narrower cells, VASP's r²SCAN+rVV10 gave the saddles' heights over their two ends within 0.008 eV of this program's on average (1.0% of their mean size), and 0.04 eV at worst."], "search": "The learned potential PET-MAD relaxed 112 starts, and then 96 changes to the lowest. The starts brought the free molecule down onto the layer, and as that could bond its centre to the surface, 72 more were docked. Another learned potential relaxed the lowest again, with more starts. DFT relaxed 5 of the proposed structures.", "reaction": "AlH3(N(CH3)3)(g) → AlH3(N(CH3)3)*", "its_energy_eV": {"covered": {"rev-vdW-DF2": -5.7, "r²SCAN+rVV10": -6.05, "optB88-vdW": -5.48, "RPBE": -4.48, "range": "1.57 eV, 29% of their mean size (0.57 eV without RPBE)", "signs": "agree"}, "clean": {"rev-vdW-DF2": -2.11, "r²SCAN+rVV10": -2.33, "optB88-vdW": -2.07, "RPBE": -1.28}}, "rise_from_the_clean_face_eV": {"rev-vdW-DF2": -3.59, "r²SCAN+rVV10": -3.72, "optB88-vdW": -3.41, "RPBE": -3.2, "range": "0.52 eV, 15% of their mean size (0.31 eV without RPBE)", "signs": "agree"}, "in_rev-vdW-DF2": {"bonded": "Al to 5 Ru; H to 1 Ru (×2); H to 2 Ru", "bonded_on_the_clean_face": "Al to 4 Al and 1 Ru; H to 1 Al (×3)", "bonds_to_the_slab_Å": {"Al1–Ru(l)": [2.48, 2.48, 2.63, 2.63, 3.04], "H15–Ru(l)": [1.64], "H16–Ru(l)": [1.88, 1.88], "H17–Ru(l)": [1.64]}, "own_bonds_Å": {"Al1–N6": 2.03, "C2–N6": 1.49, "N6–C7": 1.49, "N6–C11": 1.49, "Al1–H16": 1.95}, "bader_charge_e": 0.91, "bader_charges_e": {"Al1": 1.97, "C2": 0.28, "N6": -1.15, "C7": 0.27, "C11": 0.27}, "work_function_eV": {"the_layer_alone": 5.1, "with_it": 3.37}, "moment_of_the_cell_μB": {"the_layer_alone": 11.41, "with_it": 0.0}, "wavenumbers_cm-1": "47 59 66 150 175 180 238 271 272 294 295 381 411 412 413 415 474 485 528 640 718 801 975 976 1036 1085 1085 1145 1222 1224 1224 1394 1394 1422 1430 1432 1434 1450 1452 1462 1852 1858 2927 2930 2938 3014 3016 3019 3042 3044 3047", "sum_of_the_atoms_moments_without_their_signs_μB": {"about": "Some moments are opposed, so a change in the cell's moment may be one of their order.", "the_layer_alone": 11.9, "with_it": 7.6}, "structure_Å": "Al1 0.00 0.00 4.60; C2 -1.02 0.67 7.23; H3 -1.97 0.22 6.91; H4 -1.00 1.72 6.90; H5 -0.95 0.63 8.33; N6 0.11 -0.07 6.62; C7 0.07 -1.49 7.05; H8 0.14 -1.55 8.15; H9 -0.87 -1.95 6.72; H10 0.90 -2.04 6.59; C11 1.40 0.55 7.05; H12 2.23 0.01 6.59; H13 1.43 1.59 6.71; H14 1.48 0.51 8.15; H15 -0.28 2.09 4.79; H16 1.61 -1.07 4.35; H17 -2.04 -0.55 4.79; Ru(l) 0.60 -2.11 3.15; Ru(l) -0.28 2.00 3.15; Ru(l) 2.18 0.25 3.15; Ru(l) 0.15 -0.10 1.56; Ru(l) -1.96 -0.51 3.15"}, "doubts": ["Some of these results are doubtful; see the notes after them."], "notes_on_the_results": {"doubts": ["AlH3(N(CH3)3)* had the program's warning on its electronic state: changed order.", "AlH3(N(CH3)3)* has a pose 0.16 eV lower in rev-vdW-DF2 that counts as broken, though its Al–H distance is only 2.19 Å, so its energy depends on where a bond is taken to end.", "AlH3(N(CH3)3)* is 0.55 eV higher in rev-vdW-DF2 in the lowest pose found with no bond past the usual limit.", "In rev-vdW-DF2 1 of 5 starts of AlH3(N(CH3)3)* didn't stay as they were. The lowest of those became AlH(N(CH3)3)* + 2 H*, 0.16 eV below the given state, which may be short-lived.", "On PET-MAD 77 of 112 starts of AlH3(N(CH3)3)* broke up, so it may split as it lands. Its state is only the lowest that stayed whole.", "The layer itself may not last. In rev-vdW-DF2 a structure of it in which a copy rose out of contact with the slab lay 0.42 eV lower, and was set aside.", "The layer alone has a moment in r²SCAN+rVV10 that differs from rev-vdW-DF2's by over 2 μB, so that energy may include the slab's own magnetism."]}, "run_times": ["a search for a fragment's layers with the learned potential PET-MAD (109 atoms): 1,472 s on 16 vCPUs (AMD EPYC).", "anneals by molecular dynamics, and relaxations with a learned potential, and not DFT (108 atoms): 94 s on one shared H100.", "relaxations with a learned potential, and not DFT, 2 runs (108 to 125 atoms): 1 to 47 s each on one shared H100.", "rev-vdW-DF2 relaxation of a slab in our DFT code, 8 runs (108 to 125 atoms): 149 to 2,561 s each on 16 vCPUs (AMD EPYC, Intel Xeon).", "rev-vdW-DF2 single point on a slab in our DFT code, with a search for lower electronic states, 3 runs (108 to 125 atoms): 185 to 960 s each on 32 vCPUs (AMD EPYC, Intel Xeon).", "a search for a fragment's poses with the learned potential PET-MAD (125 atoms): 1,902 s on 16 vCPUs (Intel Xeon).", "r²SCAN+rVV10 single point on a slab in our DFT code, with a search for lower electronic states, 2 runs (108 to 125 atoms): 306 to 621 s each on 32 vCPUs (Intel Xeon).", "optB88-vdW single point on a slab in our DFT code, with a search for lower electronic states, 2 runs (108 to 125 atoms): 135 to 345 s each on 32 vCPUs (AMD EPYC, Intel Xeon).", "RPBE single point on a slab in our DFT code, with a search for lower electronic states, 2 runs (108 to 125 atoms): 259 to 267 s each on 32 vCPUs (AMD EPYC, Intel Xeon).", "rev-vdW-DF2 single point on a slab in our DFT code, with a search for lower electronic states (108 atoms): 555 s on 16 vCPUs (Intel Xeon).", "rev-vdW-DF2 force constants of an adsorbate by finite differences in our DFT code, 3 runs (125 atoms): 1,094 to 2,868 s each on 16 vCPUs (AMD EPYC, Intel Xeon)."]}